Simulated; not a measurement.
{"formula": "W18O49", "space_group": "P2/m", "property": "plasma frequency and Fermi velocity", "method": {"name": "r²SCAN+U (U = 3 eV on W)", "program": "The DFT code and BoltzTraP2 26.3.1", "known_error": "In our tests on 28 metals, its plasma frequencies missed the measured ones by 13% in the median and were mostly too high, most of all in the magnets Fe and FeSn, at 1.7 and 2.6 times the measured."}, "notes": ["BoltzTraP2 interpolated the bands from 182 irreducible k-points. The sums over the Fermi surface are at 300 K, without spin–orbit coupling. The plasma frequency is Drude's, unscreened. All electrons are taken to have one mean free path λ, which isn't calculated. Correlations that make electrons heavier are left out.", "These figures depend on the U, and this method can leave a real Mott insulator metallic.", "These are the figures of the magnetic order that is given, and can change much with that order.", "The remaining notes are on the crystal's structure and ground state.", "r²SCAN+U can choose the wrong magnetic order, or give one to a crystal that really has none.", "A U can give moments to a compound with one d electron that really has none, as it does the metal SrVO₃, and VO₂, whose ions really pair."], "caution": "Some of these results are doubtful; see the notes after them.", "structure": {"cell": {"a": 14.059, "b": 3.788, "c": 17.76, "beta": 110.2}, "sites": [["W", "2m", 0.0264, 0, 0.7762], ["W", "2m", 0.0777, 0, 0.5779], ["W", "2m", 0.1238, 0, 0.0871], ["W", "2m", 0.1973, 0, 0.4144], ["W", "2m", 0.2514, 0, 0.7585], ["W", "2m", 0.2842, 0, 0.9533], ["W", "2m", 0.3506, 0, 0.2782], ["W", "2m", 0.3706, 0, 0.6273], ["W", "2m", 0.4971, 0, 0.8588], ["O", "1a", 0, 0, 0], ["O", "2m", 0.0319, 0, 0.1483], ["O", "2m", 0.0801, 0, 0.4643], ["O", "2m", 0.0867, 0, 0.313], ["O", "2m", 0.1029, 0, 0.697], ["O", "2m", 0.1775, 0, 0.8422], ["O", "2m", 0.2057, 0, 0.0158], ["O", "2m", 0.2302, 0, 0.6391], ["O", "2m", 0.2293, 0, 0.1863], ["O", "2m", 0.2853, 0, 0.3592], ["O", "2m", 0.3022, 0, 0.5184], ["O", "2m", 0.3587, 0, 0.8709], ["O", "2m", 0.3873, 0, 0.7456], ["O", "2m", 0.4119, 0, 0.0345], ["O", "2m", 0.415, 0, 0.1932], ["O", "2m", 0.4941, 0, 0.3547], ["O", "2n", 0.0351, 0.5, 0.7778], ["O", "2n", 0.0775, 0.5, 0.5788], ["O", "2n", 0.1256, 0.5, 0.0861], ["O", "2n", 0.191, 0.5, 0.4188], ["O", "2n", 0.2512, 0.5, 0.7595], ["O", "2n", 0.2841, 0.5, 0.9488], ["O", "2n", 0.3538, 0.5, 0.2803], ["O", "2n", 0.3678, 0.5, 0.63], ["O", "2n", 0.4894, 0.5, 0.8614]], "relaxed_in": "r²SCAN+U (U = 3 eV on W)", "starting_structure": "a measured one from the Crystallography Open Database"}, "values": {"plasma_frequency_eV": 2.92, "rms_fermi_velocity_1e5_m_per_s": 6.83, "resistivity_times_mean_free_path_1e-16_ohm_m2": 40.7, "lowest_plasma_frequency_eV": 0.15, "highest_plasma_frequency_eV": 5.01, "resistivity_times_mean_free_path_along_best_axis_1e-16_ohm_m2": 13.9, "resistivity_times_mean_free_path_along_worst_axis_1e-16_ohm_m2": null}, "ground_state": {"method": "r²SCAN+U", "program": "dft", "energy_above_hull_meV_per_atom": 8, "magnetic_order": "antiferromagnetic"}, "notes_on_the_results": {"notes": ["The plasma frequency is 5.01 eV along b, 0.64 along [101] and 0.15 at 13° from [10−1], with a root mean square of 2.92. On their own k-mesh, these sums have 0.092 states per eV and atom at the Fermi level.", "The resistivity times λ is 13.9 × 10⁻¹⁶ Ω m² along b, 531 along [101] and 12000 at 14° from [10−1], with a harmonic mean of 40.7. A product of over 999 isn't given as a value, since it is only rough, and the k-mesh's noise can make it far too low.", "A plasma frequency under 0.2 eV may be mostly the k-mesh's noise.", "Its free electrons move almost only along one direction. Such a metal often opens a gap by a Peierls distortion, which needs a larger cell or less symmetry than the relaxation allows.", "The remaining notes are on the crystal's structure and ground state.", "Against the structure on which the magnetic orders were first compared, the lowest one's relaxation shifts atoms by up to 0.12 Å.", "The ground state's Fermi level lies about 1.1 eV above a gap of about 0.5 eV, with 8 electrons between them for every 67 atoms.", "The crystal comes out as a metal with its U, which suits insulators: a U favours moments, and an order of charges or orbitals that would open a gap can be missed.", "The ground state leaves out spin–orbit coupling, which is strong on W, and can change or remove the moments, and with them the order and any gap.", "A U works against bonds between atoms of Mo or W, and favours moments in their place: in our tests with r²SCAN, it removed the pairs of MoO₂'s measured structure, and took the real La₂Mo₂O₇ from 9 to 67 meV per atom above the hull. Here such atoms have moments and lie near enough to bond, so those moments, the structure and any gap may be false, and the crystal may seem more stable than it is."]}, "run_times": {"this_property": ["r²SCAN+U single point with band energies, 7 runs (67 atoms, 120 k-points, spin-polarised): from 6.5 min (bands at 28 k-points) to 15 min (bands at 182 k-points) on 16 vCPUs, summing to 77 min.", "BoltzTraP2, band interpolation and Boltzmann transport, 3 runs (67 atoms, 30 bands): from 4 s (28 irreducible k-points) to 5 s (72 irreducible k-points) on 4 vCPUs (AMD EPYC), summing to 13 s.", "Together these used 21 vCPU-hours."]}}